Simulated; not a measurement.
{"formula": "SrPdSn", "space_group": "P2_1/c", "property": "relaxed structure and formation energy", "method": {"name": "r²SCAN", "program": "dft", "known_error": "On alloys and other crystals with few anions or none in our tests, it missed measured formation enthalpies by 0.05 eV per atom and volumes by 1.5% on average. Its competing phases and elements may have used any of our builds. Put on one zero, their energies agreed within 0.13 meV per atom in nine of ten, but about one magnetic run in fifty ended in another state."}, "notes": ["A learned potential took the relaxation's first steps, and DFT finished it. No distortion of lower symmetry was looked for, except any that an order of spins or orbitals brings, so the crystal may be unstable against one.", "The values with spin–orbit coupling rest on a further run, with no atom moved. All the others leave it out.", "The hull is built from a list of measured and predicted phases of these elements, in the same method. Most of those were relaxed by a learned potential and then loosely by DFT, which in a few left the potential's cell as it was.", "In our tests the cohesive energies of 22 transition metals missed by 0.4 eV per atom on average, and a compound carries its elements' errors in proportion.", "The states at the Fermi level are averaged over about 0.1 eV.", "The formation energy is relative to fcc Sr (ferromagnetic in r²SCAN, unlike the real metal; the moments lower that metal by about 8 meV per Sr atom), fcc Pd (ferromagnetic in r²SCAN, unlike the real metal; the moments lower that metal by about 10 meV per Pd atom) and grey Sn.", "r²SCAN puts grey tin, the reference for Sn, about 0.1 eV per atom too far below white tin, the metal (against the real difference in Mehl et al., arXiv:2010.07168). So a metal's formation energy can be about 0.1 eV too high for each Sn atom, as our fit to measured intermetallics also finds, with a wide scatter. That changes its energy above the hull only where elemental Sn is a competing phase."], "structure": {"cell": {"a": 6.683, "b": 6.796, "c": 8.372, "beta": 122.47}, "sites": [["Sr", "4e", 0.2135, 0.1399, 0.4146], ["Pd", "4e", 0.3718, 0.5948, 0.3188], ["Sn", "4e", 0.2436, 0.6265, 0.5669]], "relaxed_in": "r²SCAN", "before_relaxation": {"source": "a calculated one from the Alexandria database", "space_group": "P2_1/c", "cell": {"a": 6.719, "b": 6.82, "c": 8.394, "beta": 121.97}, "sites": [["Sr", "4e", 0.2137, 0.1405, 0.4139], ["Pd", "4e", 0.3713, 0.5919, 0.3156], ["Sn", "4e", 0.24, 0.627, 0.5642]]}}, "values": {"formation_energy_eV_per_atom": -0.808, "energy_above_hull_meV_per_atom": 0, "cohesive_energy_eV_per_atom": 3.86, "band_gap_eV": 0.0, "states_at_fermi_level_per_eV_per_atom": 0.25, "unenhanced_sommerfeld_coefficient_mJ_per_K2_per_mol_of_atoms": 0.6, "density_g_per_cm3": 6.48, "volume_Å3_per_atom": 26.73, "magnetic_order": "none", "formation_energy_with_spin_orbit_eV_per_atom": -0.806, "band_gap_with_spin_orbit_eV": 0.0, "states_at_fermi_level_with_spin_orbit_per_eV_per_atom": 0.26, "dimensions_of_bonding": 3, "is_polar": false, "nearest_neighbours_Å": {"Pd–Sn": 2.61, "Sr–Pd": 3.04}, "neighbours": {"Sr": "4 Pd at 3.04 to 3.50 Å, 5 Sn (1 at 3.51, 3 at 3.52 and 1 at 3.68 Å) and 1 Sr at 3.80 Å [2 more Sn at 3.89 Å]", "Pd": "3 Sn (1 at 2.61, 1 at 2.65 and 1 at 2.67 Å), 1 Pd at 2.87 Å and 4 Sr at 3.04 to 3.50 Å", "Sn": "3 Pd (1 at 2.61, 1 at 2.65 and 1 at 2.67 Å), 1 Sn at 3.30 Å and 5 Sr (1 at 3.51, 3 at 3.52 and 1 at 3.68 Å) [2 more Sr at 3.89 Å]"}, "lowest_mixture_of_other_formulas": [{"formula": "Sr4Pd4Sn3", "space_group": "C2/c", "share_of_atoms": 0.611, "formation_energy_eV_per_atom": -0.803, "structure_is_by_analogy": true}, {"formula": "SrPd2Sn2", "space_group": "P2_1/m", "share_of_atoms": 0.278, "formation_energy_eV_per_atom": -0.747, "structure_is_from": "OQMD"}, {"formula": "SrSn", "space_group": "Cmcm", "share_of_atoms": 0.111, "formation_energy_eV_per_atom": -0.795, "structure_is_from": "the Materials Project"}], "energy_above_that_mixture_meV_per_atom": -22}, "notes_on_the_results": {"notes": ["Another structure of this formula, one built by analogy with a form of SrPtSn, in space group Pnma, lies 20 meV per atom above the crystal.", "The relaxed crystal is itself among the listed phases, one from Alexandria.", "No lower state came from starting with parallel spins.", "Its electrons could fill whole bands, but these overlap the next by at least 0.70 eV."]}, "run_times": {"relaxation_and_ground_state": ["The learned potential PET-MAD, first guess at the structure, which DFT may not use (12 atoms): 16 s on 4 vCPUs (AMD EPYC).", "r²SCAN single point, 2 runs (12 atoms): 14 s (96 k-points, light settings) and 20 s (30 k-points, spin-polarised) on 4 vCPUs (AMD EPYC).", "r²SCAN single point, 3 runs (12 atoms): from 10 s (96 k-points, spin-polarised, light settings) to 14 s (280 k-points) on 16 vCPUs, summing to 36 s.", "r²SCAN relaxation (12 atoms, 120 k-points, 6 steps): 22 s on 16 vCPUs (AMD EPYC).", "r²SCAN single point with band energies (12 atoms, 150 k-points, bands at 217 k-points): 25 s on 16 vCPUs (AMD EPYC).", "r²SCAN single point with density of states (12 atoms, 60 k-points, 480-point k-mesh for the density of states): 15 s on 16 vCPUs (AMD EPYC).", "r²SCAN+SOC single point with density of states (12 atoms, 60 k-points, 480-point k-mesh for the density of states): 54 s on 16 vCPUs (AMD EPYC).", "Together these used 44 vCPU-minutes."]}}